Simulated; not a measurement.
{"formula": "La2CuMnO6", "space_group": "C2/m", "property": "electric field gradients and quadrupole couplings", "method": {"name": "r²SCAN+U (U = 3 eV on Cu and 1.7 eV on Mn)", "program": "dft", "known_error": "In our tests on 74 crystals, none a known magnet or with a U, 83 quadrupole couplings lay typically 10% from the measured ones, but small ones can be far off, and in four salts with nearly degenerate d orbitals Fe's Mössbauer splittings were mostly 1.6 to 3 times too large."}, "notes": ["The gradients are for atoms at rest. Vzz is the tensor's principal value of largest size. A coupling is the size of eQVzz/h, for the isotope's tabulated quadrupole moment Q (Stone, IAEA, INDC(NDS)-0833, 2021). A site's number counts its element's sites in the structure's order.", "The gradients are those of the magnetic state, whose order, uneven filling of the orbitals or slight distortion can give a site a gradient or an asymmetry that the structure's symmetry forbids. Where it makes a site's atoms differ, the largest is given. An NQR line leaves out the hyperfine field of that order, which would split it.", "The remaining notes are on the crystal's structure and ground state.", "In our tests on ten oxides and oxychlorides of divalent Cu, the gap in r²SCAN with a U missed measured ones by 0.4 eV on average, and was from 1.0 too narrow to 0.4 too wide.", "r²SCAN+U can choose the wrong magnetic order, or give one to a crystal that really has none.", "Where Cu is beyond divalent, the gap and the moments can be false: r²SCAN with a U gave both to LaCuO₃, whose films are paramagnetic metals (Wang et al., arXiv:2504.07369, 2025).", "With a U, an order of the d orbitals can distort a crystal far more than it really does."], "caution": "Some of these results are doubtful; see the notes after them.", "values": {"sites": {"La": {"Vzz_1e21_V_per_m2": -8.14, "asymmetry": 0.91, "isotope": "139La", "quadrupole_coupling_size_MHz": 40.5, "highest_NQR_line_MHz": 7.91}, "Cu": {"Vzz_1e21_V_per_m2": -21.2, "asymmetry": 0.05, "Vzz_axis": "at 87° to its shortest bond (to O)", "isotope": "63Cu", "quadrupole_coupling_size_MHz": 113, "highest_NQR_line_MHz": 56.4}, "Mn": {"Vzz_1e21_V_per_m2": -3.03, "asymmetry": 0.18, "isotope": "55Mn", "quadrupole_coupling_size_MHz": 24.2, "highest_NQR_line_MHz": 7.21}, "O1": {"Vzz_1e21_V_per_m2": 6.0, "asymmetry": 0.28, "isotope": "17O", "quadrupole_coupling_size_MHz": 3.72, "highest_NQR_line_MHz": 1.1}, "O2": {"Vzz_1e21_V_per_m2": 8.24, "asymmetry": 0.18, "isotope": "17O", "quadrupole_coupling_size_MHz": 5.1, "highest_NQR_line_MHz": 1.52}}}, "structure": {"cell": {"a": 9.734, "b": 5.372, "c": 5.44, "beta": 123.82}, "sites": [["La", "4i", 0.251, 0, 0.76], ["Cu", "2a", 0, 0, 0], ["Mn", "2d", 0, 0.5, 0.5], ["O", "4i", 0.2715, 0, 0.3453], ["O", "8j", 0.0423, 0.253, 0.7875]], "relaxed_in": "r²SCAN+U (U = 3 eV on Cu and 1.7 eV on Mn)", "starting_structure": "a calculated one from the Alexandria database"}, "ground_state": {"method": "r²SCAN+U", "program": "dft", "energy_above_hull_meV_per_atom": 0, "magnetic_order": "antiferromagnetic"}, "notes_on_the_results": {"notes": ["By Löwdin's projections, Cu's d orbitals hold 9.24 electrons, and dxy + dx²−y² − (dxz + dyz)/2 − dz² is −0.65, with z along the axis of Vzz. These counts move charge from anions to cations, so they compare only between sites with like neighbours, and to about 0.03 electron. A positive imbalance makes Vzz more positive, but uneven p orbitals, which aren't counted, often outweigh it.", "Where the asymmetry is near 1, Vzz's sign and axis say little.", "The remaining notes are on the crystal's structure and ground state.", "The crystal's relaxation began in space group R-3 with 10 atoms in the primitive cell, and didn't keep that symmetry.", "The electrons with a U may settle in several states, and this is the lowest that a search found in this cell."]}, "run_times": {"this_property": ["r²SCAN+U single point with electric field gradients (20 atoms, 196 k-points, spin-polarised): 34 s on 16 vCPUs (AMD EPYC).", "r²SCAN+U single point (20 atoms, 196 k-points, spin-polarised): 44 s on 16 vCPUs (AMD EPYC).", "Together these used 21 vCPU-minutes."]}}